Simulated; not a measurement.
{"material": "amorphous Nb₂O₅", "defect": "interstitial O", "method": "These results are calculated by density functional theory, in the hybrid HSE06 unless a key names another functional. The film is modelled by 6 periodic cells, with no surface, which were chosen from 8 for a low energy and a wide gap. First the learned potential PET-MAD-S 1.6 quenched them from the melt at about 60 K/ps, with springs to keep hot anions from pairing. r²SCAN then aged each by keeping whichever of over 100 local disturbances lowered it, and r²SCAN+rVV10 relaxed it to zero stress. Plain r²SCAN then relaxed its atoms once more. Each site is a random hollow of a cell. The film only relaxes about the defect, and isn't melted or annealed with it. The search can move the defect by a bond or more, and to another place at each charge. Our plane-wave PAW DFT code relaxed each charge at fixed volume and spin, first in r²SCAN (500 eV) from distorted starts and from the neighbouring charges' structures, and then in HSE06 (450 eV) from the best of those, at Γ. Spin–orbit coupling and zero-point motion are left out. Charged cells have Kumagai and Oba's correction, and vertical levels that of Gake et al., both in our own code, with the film's dielectric constants from perturbation theory in r²SCAN, at Γ in one to three of its cells.", "known_error": "In our tests, mostly on vacancies, H and main-group guests in oxides and nitrides, a site's thermodynamic level in HSE06 moved by 0.05 eV in VASP at the same structures (root mean square), by 0.2 in a cell four times as large, and by 0.2 with 60% more starts, which moved a mean of six sites by 0.1. Most hardly moved, and a few by 1 eV or more. Those starts moved HSE06's vertical levels by 0.4 eV, and formation energies in both HSE06 and r²SCAN by 0.2, apart from two sites in Si₃N₄. Where we compared them, HSE06's gaps of such cells lay from about 1.5 eV under measured ones (SiO₂ and AlN) to about 1 over (Nb₂O₅), so whether a level near an edge is in a real film's gap isn't settled.", "check_against_measurements": "In HSE06, eleven vertical levels in amorphous oxides were 0.9 eV from measured absorption, photoemission and detrapping energies (root mean square), which misses our bar of 0.6, though an absorption also has the attraction that these leave out. The error in a change was 1.2 eV, against 2.1 for predicting none. HSE06's thermodynamic levels in two silicate glasses failed against redox potentials in melts: under 80% of pairs were in order, and changes were worse than predicting none. A melt compensates each charge and these cells don't, and the errors follow the defect's charge, by about 1 eV for each unit.", "warnings": ["Some of these results are doubtful; see the notes after them."], "definitions": "A level is the Fermi level at which two relaxed charges are equal in energy, whatever barrier lies between them. A vertical level keeps the atoms of its first charge, and has no attraction between electron and hole. Each method's edges are its own highest filled and lowest empty levels of the same cell with nothing added. They can be tail states, and they and the film's own traps can lie on the miscoordinated atoms that a fast quench leaves. U is the level at which a charge gains an electron less that at which it loses one. It is given only at sites where every carrier is on or beside the defect, so its mean needn't be the difference of the mean levels. A carrier counts as spread if under about half of it lies in a sphere of 15 atoms' volume. So small a cell can't hold a shallow, hydrogen-like state. A state with no unpaired electron is spin-restricted. Each method has its own state of each charge, which is the lowest that it found, except that one with a spread carrier has to be 0.7 eV lower to count, and one with a carrier trapped elsewhere 0.5 eV. Charges that weren't tried can be lower, as the film itself can trap further carriers. A bond is any contact within 0.45 Å of the covalent radii's sum that no third atom bridges at over 80°. Formation energies have the Fermi level at the method's own valence edge, and exchange atoms with O₂ molecules. They leave out what the glass itself gained, where undoing the defect shows a gain. An atom's spin or share is that in its Voronoi cell.", "charges_tried": ["+1", "0", "−1", "−2"], "site": "6 of 6", "place_angstrom": [2.88, 4.01, 4.42], "the_host_cells_atoms_by_number_of_bonds_in_r2scan": {"Nb": {"5": 9, "6": 20, "7": 1}, "O": {"2": 53, "3": 22}}, "structure_before_relaxing_made_from_the_r2scan_host": {"lattice_angstrom": [[11.808, 0.078, 0.172], [0.081, 12.061, 0.189], [0.17, 0.193, 11.564]], "positions_angstrom": {"Nb1": [1.4, 2.1, 8.36], "Nb2": [10.5, 6.53, 1.92], "Nb3": [9.65, 1.28, 10.69], "Nb4": [4.35, 5.59, 1.29], "Nb5": [10.53, -0.18, 7.41], "Nb6": [2.66, 8.62, 11.53], "Nb7": [7.25, 11.59, 5.54], "Nb8": [3.78, 3.42, 11.04], "Nb9": [8.13, 6.07, 8.19], "Nb10": [0.38, 10.86, 0.09], "Nb11": [7.42, 11.78, 2.17], "Nb12": [10.66, 3.67, 7.76], "Nb13": [3.9, 12.07, 6.89], "Nb14": [3.47, 6.8, 9.14], "Nb15": [1.7, 10.19, 8.16], "Nb16": [0.68, 6.82, 7.58], "Nb17": [5.21, 10.24, 10.02], "Nb18": [7.76, 9.81, 8.14], "Nb19": [9.31, 5.23, 4.68], "Nb20": [3.85, 11.84, 0.8], "Nb21": [2.68, 10.87, 4.25], "Nb22": [6.18, 6.66, 3.49], "Nb23": [5.4, 8.5, 6.5], "Nb24": [10.26, 8.27, 10.38], "Nb25": [0.39, 8.08, 4.06], "Nb26": [10.78, 11.49, 3.69], "Nb27": [6.91, 3.83, 10.69], "Nb28": [8.99, 3.09, 1.9], "Nb29": [7.23, 8.33, 1.03], "Nb30": [9.76, 2.01, 5.07], "O31": [9.65, 0.31, 9.01], "O32": [8.76, 11.16, 7.08], "O33": [6.53, 8.37, 2.99], "O34": [4.56, 5.55, 3.13], "O35": [7.86, 4.0, 0.78], "O36": [9.3, 9.25, 8.92], "O37": [8.95, 4.15, 8.1], "O38": [3.13, 1.52, 7.48], "O39": [3.54, 11.09, 2.6], "O40": [8.52, 8.05, 11.17], "O41": [2.12, 8.45, 7.82], "O42": [8.92, 11.32, 3.78], "O43": [4.06, 8.52, 9.94], "O44": [11.63, 10.32, 7.73], "O45": [5.38, 2.93, 10.02], "O46": [1.07, 11.57, 3.88], "O47": [8.59, 12.14, 0.4], "O48": [10.52, 1.47, 3.41], "O49": [10.65, 0.1, 5.48], "O50": [1.2, 9.24, 1.0], "O51": [8.76, 3.35, 3.97], "O52": [7.39, 7.77, 7.79], "O53": [10.42, 3.85, 5.63], "O54": [1.55, 10.18, 10.07], "O55": [5.68, 9.51, 8.2], "O56": [1.85, -0.2, 0.31], "O57": [0.6, 7.28, 5.76], "O58": [7.88, 1.55, 2.22], "O59": [11.63, 7.89, 9.05], "O60": [11.06, 9.59, 4.28], "O61": [0.93, 3.16, 7.03], "O62": [9.0, 7.5, 2.02], "O63": [0.61, 0.41, 8.04], "O64": [2.15, 5.81, 8.1], "O65": [5.83, 7.07, 5.28], "O66": [11.31, 5.48, 7.65], "O67": [4.27, 9.58, 5.63], "O68": [11.33, 2.8, 9.3], "O69": [7.06, 9.7, 6.09], "O70": [6.43, 11.58, 3.91], "O71": [2.22, 11.02, 6.42], "O72": [6.16, 9.24, 11.4], "O73": [7.09, 10.8, 9.58], "O74": [10.04, 2.34, 0.6], "O75": [3.72, 12.33, 5.03], "O76": [10.76, 6.7, 0.09], "O77": [7.69, 5.64, 3.65], "O78": [3.58, 10.91, 8.48], "O79": [8.21, 2.59, 10.23], "O80": [10.92, 9.77, 11.18], "O81": [10.13, 4.73, 2.36], "O82": [9.44, 6.61, 9.2], "O83": [2.89, 4.44, 0.81], "O84": [3.63, 1.73, 0.57], "O85": [8.56, 5.84, 6.23], "O86": [6.29, 6.77, 12.87], "O87": [10.43, 6.61, 4.22], "O88": [5.85, 12.08, 6.72], "O89": [8.09, 1.23, 5.4], "O90": [7.86, 10.03, 1.57], "O91": [5.8, 11.97, 1.4], "O92": [12.19, 7.25, 2.57], "O93": [4.55, 7.18, 7.61], "O94": [3.89, 10.16, 11.7], "O95": [3.44, 7.24, 1.1], "O96": [5.35, 4.08, 0.52], "O97": [11.53, 12.59, 11.05], "O98": [1.99, 9.0, 4.07], "O99": [11.13, 11.21, 1.91], "O100": [4.16, 5.46, 10.14], "O101": [2.41, 2.93, 9.84], "O102": [6.97, 5.29, 9.54], "O103": [1.99, 7.28, 10.41], "O104": [4.86, 12.02, 10.57], "O105": [10.28, 1.85, 7.01], "O106": [2.88, 4.01, 4.42]}}, "gap_in_hse06_ev": 4.32, "gap_in_r2scan_ev": 3.23, "levels": [{"charges": "+1/0", "above_valence_edge_in_hse06_ev": 1.57, "below_conduction_edge_in_hse06_ev": 2.75, "above_valence_edge_in_r2scan_ev": 0.77}, {"charges": "0/−1", "above_valence_edge_in_hse06_ev": 2.37, "below_conduction_edge_in_hse06_ev": 1.95, "above_valence_edge_in_r2scan_ev": 1.36}, {"charges": "−1/−2", "above_valence_edge_in_hse06_ev": 1.25, "below_conduction_edge_in_hse06_ev": 3.07, "above_valence_edge_in_r2scan_ev": 0.48}, {"charges": "0/−2", "above_valence_edge_in_hse06_ev": 1.81, "below_conduction_edge_in_hse06_ev": 2.51, "above_valence_edge_in_r2scan_ev": 0.92}], "vertical_levels": [{"from_charge": "+1", "to_charge": "0", "above_valence_edge_in_hse06_ev": 4.06, "below_conduction_edge_in_hse06_ev": 0.26}, {"from_charge": "0", "to_charge": "+1", "above_valence_edge_in_hse06_ev": -0.1, "below_conduction_edge_in_hse06_ev": 4.42, "notes_on_hse06": ["Here it lies within the valence band."]}, {"from_charge": "−1", "to_charge": "−2", "above_valence_edge_in_hse06_ev": 3.51, "below_conduction_edge_in_hse06_ev": 0.8}], "u_by_charge_in_hse06_ev": {"0": 0.8, "−1": -1.12}, "states_in_hse06": [{"charge": "+1", "unpaired_electrons": 1, "carriers": "on or beside the defect", "lowest_of_the_charges_tried_at_fermi_levels": "below 1.57 eV", "formation_energy_in_hse06_ev": -0.65, "formation_energy_in_r2scan_ev": 0.02, "correction_included_in_hse06_ev": 0.09, "bonds_of_the_added_O": "O at 1.29, Nb at 2.25 Å", "O_atoms_that_moved_over_1.2_angstrom_and_may_have_moved_the_defect": 1, "new_bonds_between_anions": ["O83–O106 at 1.29 Å"], "atoms_with_most_spin": [{"atom": "O106", "spin": 0.52}, {"atom": "O83", "spin": 0.45, "from_the_added_atom_angstrom": 1.3, "bonds": "O at 1.29, Nb at 2.13 Å"}], "other_minima": [{"uncorrected_energy_over_this_in_hse06_ev": 0.05, "unpaired_electrons": 1}], "unpaired_electrons_tried_in_either_method": [1, 3], "starts": {"HSE06": 2, "r²SCAN": 28}, "largest_force_ev_per_angstrom": 0.03, "relaxed_positions_of_atoms_that_moved_over_0.15_angstrom": {"Nb1": [1.44, 2.13, 8.11], "Nb4": [4.59, 5.75, 1.04], "Nb8": [3.79, 3.32, 10.78], "Nb22": [6.11, 6.61, 3.64], "Nb23": [5.46, 8.45, 6.64], "O33": [6.36, 8.22, 2.89], "O34": [4.65, 5.63, 2.93], "O35": [7.71, 3.91, 0.85], "O38": [3.18, 1.51, 7.31], "O40": [8.58, 8.2, 11.18], "O45": [5.39, 2.99, 9.85], "O61": [0.91, 3.12, 6.76], "O67": [4.35, 9.5, 5.79], "O68": [11.53, 2.9, 9.16], "O81": [10.08, 4.7, 2.2], "O83": [2.24, 3.96, 0.6], "O84": [3.62, 1.69, 0.33], "O86": [6.39, 6.73, 12.54], "O93": [4.59, 7.13, 7.77], "O96": [5.14, 3.97, 0.48], "O100": [4.03, 5.56, 10.44], "O101": [2.49, 2.98, 9.54], "O106": [2.61, 4.79, 1.52]}}, {"charge": "0", "unpaired_electrons": 0, "carriers": "on or beside the defect", "lowest_of_the_charges_tried_at_fermi_levels": "above 1.57 eV and below 1.81 eV", "formation_energy_in_hse06_ev": 0.92, "formation_energy_in_r2scan_ev": 0.79, "bonds_of_the_added_O": "O at 1.42, Nb at 1.95 Å", "O_atoms_that_moved_over_1.2_angstrom_and_may_have_moved_the_defect": 1, "new_bonds_between_anions": ["O83–O106 at 1.42 Å"], "other_minima": [{"uncorrected_energy_over_this_in_hse06_ev": 0.14, "unpaired_electrons": 0}, {"uncorrected_energy_over_this_in_hse06_ev": 0.36, "unpaired_electrons": 0}], "unpaired_electrons_tried_in_either_method": [0, 2], "starts": {"HSE06": 3, "r²SCAN": 26}, "largest_force_ev_per_angstrom": 0.019, "relaxed_positions_of_atoms_that_moved_over_0.15_angstrom": {"Nb7": [7.2, 11.63, 5.7], "Nb8": [3.85, 3.36, 10.84], "O34": [4.64, 5.68, 3.3], "O42": [9.06, 11.34, 3.5], "O65": [5.96, 7.12, 5.37], "O70": [6.57, 11.56, 4.0], "O83": [2.76, 4.45, 0.66], "O99": [11.33, 11.21, 1.91], "O100": [4.04, 5.33, 9.98], "O106": [3.05, 4.24, 2.03]}}, {"charge": "−1", "unpaired_electrons": 1, "carriers": "on or beside the defect", "formation_energy_in_hse06_ev": 3.28, "formation_energy_in_r2scan_ev": 2.15, "correction_included_in_hse06_ev": 0.0, "bonds_of_the_added_O": "Nb at 1.96, Nb at 2.05 Å", "O_atoms_that_moved_over_1.2_angstrom_and_may_have_moved_the_defect": 2, "atoms_with_most_spin": [{"atom": "O57", "spin": 0.56, "from_the_added_atom_angstrom": 2.1, "bonds": "Nb at 1.99, Nb at 2.01 Å"}, {"atom": "O106", "spin": 0.49}], "other_minima": [{"uncorrected_energy_over_this_in_hse06_ev": 0.15, "unpaired_electrons": 1, "carriers": "some trapped elsewhere in the film"}, {"uncorrected_energy_over_this_in_hse06_ev": 1.72, "unpaired_electrons": 1, "carriers": "some trapped elsewhere in the film"}], "unpaired_electrons_tried_in_either_method": [1], "starts": {"HSE06": 3, "r²SCAN": 22}, "largest_force_ev_per_angstrom": 0.02, "relaxed_positions_of_atoms_that_moved_over_0.15_angstrom": {"Nb7": [7.21, 11.63, 5.7], "Nb16": [0.6, 6.88, 7.4], "Nb25": [0.5, 8.05, 4.21], "O42": [9.06, 11.35, 3.49], "O44": [11.62, 10.42, 7.85], "O57": [-0.29, 8.04, 6.06], "O70": [6.59, 11.56, 4.0], "O99": [11.34, 11.29, 1.9], "O100": [4.06, 5.41, 10.02], "O106": [1.18, 6.7, 5.45]}}, {"charge": "−2", "unpaired_electrons": 0, "lowest_of_the_charges_tried_at_fermi_levels": "above 1.81 eV", "formation_energy_in_hse06_ev": 4.53, "formation_energy_in_r2scan_ev": 2.63, "correction_included_in_hse06_ev": 0.11, "bonds_of_the_added_O": "Nb at 1.83, Nb at 2.07 Å", "O_atoms_that_moved_over_1.2_angstrom_and_may_have_moved_the_defect": 2, "unpaired_electrons_tried_in_either_method": [0, 2], "starts": {"HSE06": 2, "r²SCAN": 15}, "largest_force_ev_per_angstrom": 0.02, "relaxed_positions_of_atoms_that_moved_over_0.15_angstrom": {"Nb1": [1.75, 2.28, 8.24], "Nb5": [10.26, -0.11, 7.35], "Nb9": [8.3, 5.94, 8.24], "Nb12": [10.97, 3.7, 7.61], "Nb13": [3.98, 12.19, 6.76], "Nb15": [1.81, 10.43, 8.22], "Nb16": [0.6, 7.04, 7.25], "Nb18": [7.77, 9.63, 8.15], "Nb21": [2.52, 10.97, 4.3], "Nb25": [0.48, 7.88, 4.37], "Nb26": [10.74, 11.31, 3.72], "O31": [9.53, 0.48, 8.94], "O32": [8.76, 11.0, 7.05], "O37": [9.25, 4.15, 8.11], "O38": [3.48, 1.75, 7.28], "O41": [1.93, 8.7, 7.69], "O44": [11.67, 10.79, 7.95], "O45": [5.53, 2.87, 10.12], "O46": [0.96, 11.71, 3.87], "O48": [10.37, 1.62, 3.33], "O51": [8.59, 3.32, 4.0], "O52": [7.52, 7.64, 7.85], "O57": [-0.4, 8.17, 6.09], "O60": [11.02, 9.6, 4.07], "O61": [1.05, 3.09, 6.76], "O63": [1.32, 0.56, 8.37], "O64": [2.07, 6.0, 8.06], "O66": [11.39, 5.56, 7.37], "O68": [11.73, 3.02, 9.15], "O71": [2.22, 11.2, 6.36], "O78": [3.69, 11.0, 8.35], "O82": [9.52, 6.52, 9.32], "O85": [8.47, 5.69, 6.25], "O92": [12.13, 7.26, 2.75], "O97": [11.45, 12.5, 10.93], "O98": [1.87, 9.16, 4.23], "O101": [2.68, 3.11, 9.73], "O105": [10.42, 1.84, 6.94], "O106": [1.44, 6.71, 5.39]}}], "notes_on_the_results": {"warnings": ["A later check found that this learned potential's quench tends to leave Nb₂O₅ too open. We haven't tested how that affects the defects."]}}